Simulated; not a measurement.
{"layers_of": "Cp", "formula": "C5H5", "series": "Only the coverage changes.", "abbreviations": {"Cp": "cyclopentadienyl, C5H5"}, "face": "Ir(211)", "about": "Part of a network of reactions for the thermal atomic layer deposition of Ir on itself. The slab was cut from the crystal at rev-vdW-DF2's lattice (a = 3.859 Å), and is 8.5 Å thick, with its lowest 50% of atoms held. It has (111) terraces three atoms wide, between (100) steps. In rev-vdW-DF2's tests of this slab with Cl, CO and an adatom, a finer k-mesh than the energies' moved an energy of adsorption by up to 0.008 eV (0.4%), a wider cell (where the site was the same) by 0.009 eV (0.5%), and more held layers by 0.02 eV (1.2%), where the percentages are of those energies' mean size.", "method": "Plane-wave PAW DFT in our DFT code. rev-vdW-DF2 made the structures and vibrations, from starts that learned potentials proposed, and r²SCAN+rVV10, optB88-vdW and RPBE are single points on those structures. optB88-vdW is close kin to rev-vdW-DF2, so their agreement shows little. RPBE has no dispersion, so it binds large fragments too weakly, to the slab and to each other. A star marks what is adsorbed. Energies are electronic, with no zero-point energy unless they say so. PET-MAD ran with D3 dispersion. The slab is Ir120, with its lowest 60 atoms held, in a cell of 1.82 nm² by 27.5 Å, with a dipole correction. Its k-mesh is 2×2 shifted for structures and 2×2 shifted for energies, which are extrapolated from a Gaussian smearing of 0.2 eV. Each energy had a search for lower electronic states. rev-vdW-DF2's also tested for a magnet, and the other methods have spin only where it found one. Each layer is the lowest that was found with every copy whole and touching the slab, and with no atom of the slab over about 1.8 Å from its site. It has to repeat with the cell, so an order that doesn't fit is missed. Copies may not come within bonding distance, of about 1.25 single bonds, except by metal, Si or B atoms, or as bare P. Nothing here tests a layer against breaking up, or against a compound of the film. The cell holds only a few copies, and some counts can't pack evenly in it. So where the binding jumps, and by how much, depends on the cell as well as on the ligand. ", "known_errors": ["Against 9 binding energies of H, O and small molecules on Ru, Rh and Ir, derived from measurements, the mean absolute error was 0.33 eV (29% of the mean size) in rev-vdW-DF2, 0.49 (43%) in r²SCAN+rVV10, 0.33 (29%) in optB88-vdW and 0.29 (25%) in RPBE. In rev-vdW-DF2, all of them were too strong. RPBE's error is mostly that of NH₃ and two alkanes, which it binds too weakly or not at all. In rev-vdW-DF2, 7 differences between them of over 0.2 eV (0.61 on average) were 25% off, and 100% had the right sign. So rev-vdW-DF2 missed our pass mark (0.2 eV and 25%, with differences under 50% off and 85% right in sign). Trends between faces are barely tested. No measured case had a halogen, a precursor or a large ligand, or was on Mo or a compound.", "Against the 7 densest layers seen in vacuum on Ru and Rh, the mean absolute error was 0.10 of a layer (17% of the mean size) in rev-vdW-DF2, 0.14 (23%) in r²SCAN+rVV10, 0.10 (17%) in optB88-vdW and 0.08 (14%) in RPBE. Ours end where one more molecule binds by under 30 kT, partly at assumed temperatures, and Cl's and Br's were 56% and 31% too dense in rev-vdW-DF2, though slow sticking may limit the measured ones. Against 2 measured falls of binding with coverage on Ru, the mean absolute error was 0.18 eV (41% of the mean size) in rev-vdW-DF2, 0.15 (34%) in r²SCAN+rVV10, 0.18 (40%) in optB88-vdW and 0.07 (16%) in RPBE. So rev-vdW-DF2 met our pass mark (20% in the layers, and 0.2 eV and 50% in the falls). No measured case was of a large ligand, or on Mo or a compound.", "For 42 random fragments and faces, a search twice as long from another seed differed by 0.010 eV a copy on average over 216 counts (4% of their mean change with coverage), and 0.24 at worst, where no atom of the slab had moved by over 0.8 Å. Where one had, it was 0.037 eV a copy on average over 69 counts (11% of their mean change with coverage), and 0.23 at worst.", "In 54 random cases with no spin in the narrower cells, VASP's r²SCAN+rVV10 gave the changes in a copy's mean energy with coverage within 0.011 eV of this program's on average (2.4% of their mean size), and 0.05 eV at worst."], "search": "At each count the learned potential PET-MAD began 48 to 96 relaxations, of ordered and random arrangements and of changes to the lowest. Another learned potential also ranked the lowest, with short anneals. DFT relaxed up to 5 of each count, and a lower one may exist.", "reaction": "5 CH4(g) → (Cp)* + 7.5 H2(g)", "how_to_read": "A further copy's energy is the mean for those added since the row before. Structures have z from the clean slab's highest atom, and leave out H. Distances between copies leave out H.", "clean_face_in_rev-vdW-DF2": {"sides_Å": [[13.64, 0.0], [-2.73, 13.37]], "repeats_of_its_smallest_cell": 10, "work_function_eV": 5.53, "highest_atoms_Å": "Ir 2.46 10.25 -2.24; Ir 9.01 11.59 -2.24; Ir 3.00 7.58 -2.24; Ir 9.55 8.91 -2.24; Ir 3.55 4.90 -2.24; Ir 10.10 6.24 -2.24; Ir 4.10 2.23 -2.24; Ir 10.64 3.57 -2.24; Ir 1.91 12.92 -2.24; Ir 11.19 0.89 -2.24; Ir -2.19 10.69 -1.36; Ir 4.36 12.03 -1.36; Ir -1.64 8.02 -1.36; Ir 4.90 9.36 -1.36; Ir -1.10 5.35 -1.36; Ir 5.45 6.68 -1.36; Ir -0.55 2.67 -1.36; Ir 5.99 4.01 -1.36; Ir -0.01 0.00 -1.36; Ir 6.54 1.34 -1.36; Ir 0.25 9.80 -0.72; Ir 6.80 11.14 -0.72; Ir 0.80 7.13 -0.72; Ir 7.34 8.46 -0.72; Ir 1.34 4.45 -0.72; Ir 7.89 5.79 -0.72; Ir 1.89 1.78 -0.72; Ir 8.44 3.12 -0.72; Ir -0.30 12.47 -0.72; Ir 8.98 0.44 -0.72; Ir 2.08 11.56 0.00; Ir 8.62 12.90 0.00; Ir 2.62 8.89 0.00; Ir 9.17 10.23 0.00; Ir 3.17 6.22 0.00; Ir 9.72 7.55 0.00; Ir 3.71 3.54 0.00; Ir 10.26 4.88 0.00; Ir 4.26 0.87 0.00; Ir 10.81 2.21 0.00"}, "layers": [{"copies": 1, "per_nm²": 0.5, "each_further_copy_eV": {"rev-vdW-DF2": 3.14, "r²SCAN+rVV10": 3.54, "optB88-vdW": 3.27, "RPBE": 4.91, "range": "1.77 eV, 48% of their mean size (0.40 eV without RPBE)", "signs": "agree"}, "in_rev-vdW-DF2": {"copies_by_their_bonds": {"C to 1 Ir (×5)": 1}, "bonds_to_the_slab_Å": {"C–Ir": "2.16 to 2.21"}, "mean_bader_charge_e": -0.11, "work_function_eV": 5.01, "largest_move_of_a_slab_atom_Å": 0.12, "structure_Å": "C 11.45 0.20 2.15; C 10.23 -0.51 1.88; C 9.13 0.47 1.58; C 9.75 1.81 1.88; C 11.16 1.64 2.15"}}, {"copies": 2, "per_nm²": 1.1, "each_further_copy_eV": {"rev-vdW-DF2": 3.21, "r²SCAN+rVV10": 3.6, "optB88-vdW": 3.34, "RPBE": 4.98, "range": "1.77 eV, 47% of their mean size (0.39 eV without RPBE)", "signs": "agree"}, "mean_of_all_copies_eV": {"rev-vdW-DF2": 3.17, "r²SCAN+rVV10": 3.57, "optB88-vdW": 3.3, "RPBE": 4.95}, "in_rev-vdW-DF2": {"copies_by_their_bonds": {"C to 1 Ir (×5)": 2}, "bonds_to_the_slab_Å": {"C–Ir": "2.16 to 2.21"}, "to_the_nearest_other_copy_Å": "6.41", "mean_bader_charge_e": -0.14, "work_function_eV": 4.58, "largest_move_of_a_slab_atom_Å": 0.12, "structure_Å": "C 9.27 10.89 2.15; C 8.05 10.18 1.88; C 6.95 11.17 1.58; C 7.57 12.50 1.88; C 8.98 12.33 2.15; C 3.82 4.21 2.15; C 2.59 3.50 1.88; C 1.50 4.48 1.58; C 2.11 5.82 1.88; C 3.52 5.65 2.15"}}, {"copies": 3, "per_nm²": 1.6, "each_further_copy_eV": {"rev-vdW-DF2": 3.6, "r²SCAN+rVV10": 4.01, "optB88-vdW": 3.7, "RPBE": 5.38, "range": "1.78 eV, 43% of their mean size (0.41 eV without RPBE)", "signs": "agree"}, "mean_of_all_copies_eV": {"rev-vdW-DF2": 3.32, "r²SCAN+rVV10": 3.72, "optB88-vdW": 3.44, "RPBE": 5.09}, "in_rev-vdW-DF2": {"copies_by_their_bonds": {"C to 1 Ir (×5)": 3}, "bonds_to_the_slab_Å": {"C–Ir": "2.13 to 2.33"}, "to_the_nearest_other_copy_Å": "3.65 to 4.59", "mean_bader_charge_e": -0.16, "work_function_eV": 4.24, "largest_move_of_a_slab_atom_Å": 0.15, "structure_Å": "C 10.88 2.86 2.16; C 9.65 2.18 1.87; C 8.57 3.17 1.58; C 9.21 4.50 1.88; C 10.61 4.31 2.16; C 3.83 4.22 2.15; C 2.61 3.51 1.89; C 1.51 4.49 1.59; C 2.13 5.82 1.88; C 3.53 5.66 2.15; C 9.64 10.18 2.22; C 8.31 10.72 2.14; C 8.39 12.21 2.09; C 9.79 12.53 1.86; C 10.51 11.23 1.78"}}, {"copies": 4, "per_nm²": 2.2, "each_further_copy_eV": {"rev-vdW-DF2": 3.67, "r²SCAN+rVV10": 4.09, "optB88-vdW": 3.77, "RPBE": 5.49, "range": "1.82 eV, 43% of their mean size (0.42 eV without RPBE)", "signs": "agree"}, "mean_of_all_copies_eV": {"rev-vdW-DF2": 3.41, "r²SCAN+rVV10": 3.81, "optB88-vdW": 3.52, "RPBE": 5.19}, "in_rev-vdW-DF2": {"copies_by_their_bonds": {"C to 1 Ir (×5)": 4}, "bonds_to_the_slab_Å": {"C–Ir": "2.13 to 2.34"}, "to_the_nearest_other_copy_Å": "3.65 to 3.66", "mean_bader_charge_e": -0.19, "work_function_eV": 3.96, "largest_move_of_a_slab_atom_Å": 0.15, "structure_Å": "C 8.35 10.71 2.14; C 8.40 12.20 2.09; C 9.79 12.55 1.86; C 10.53 11.27 1.77; C 9.69 10.19 2.22; C 10.90 2.86 2.15; C 9.66 2.18 1.87; C 8.58 3.18 1.58; C 9.22 4.50 1.88; C 10.62 4.31 2.15; C 4.38 1.54 2.15; C 3.16 0.82 1.88; C 2.05 1.79 1.58; C 2.66 3.13 1.87; C 4.07 2.98 2.15; C 3.08 9.12 2.22; C 2.05 8.12 2.14; C 2.69 6.77 2.09; C 4.10 7.00 1.86; C 4.28 8.47 1.77"}}, {"copies": 5, "per_nm²": 2.7, "each_further_copy_eV": {"rev-vdW-DF2": 4.84, "r²SCAN+rVV10": 5.24, "optB88-vdW": 5.01, "RPBE": 7.5, "range": "2.66 eV, 47% of their mean size (0.40 eV without RPBE)", "signs": "agree"}, "mean_of_all_copies_eV": {"rev-vdW-DF2": 3.69, "r²SCAN+rVV10": 4.1, "optB88-vdW": 3.82, "RPBE": 5.65}, "in_rev-vdW-DF2": {"copies_by_their_bonds": {"C to 1 Ir (×5)": 5}, "bonds_to_the_slab_Å": {"C–Ir": "2.07 to 2.45"}, "to_the_nearest_other_copy_Å": "2.71 to 3.65", "mean_bader_charge_e": -0.25, "work_function_eV": 3.82, "largest_move_of_a_slab_atom_Å": 0.2, "structure_Å": "C -0.21 10.29 1.53; C 1.07 10.93 1.93; C 2.03 9.81 2.14; C 1.37 8.57 1.88; C -0.03 8.88 1.48; C 4.67 4.14 1.88; C 3.24 3.99 2.09; C 2.67 5.36 2.15; C 3.76 6.31 2.20; C 4.92 5.59 1.79; C 8.58 7.53 1.87; C 7.50 8.53 1.59; C 8.15 9.85 1.88; C 9.55 9.66 2.15; C 9.82 8.21 2.15; C 11.40 2.21 2.21; C 10.08 2.77 2.17; C 10.17 4.25 2.10; C 11.56 4.56 1.81; C 12.26 3.25 1.72; C 2.91 14.04 1.53; C 4.15 14.67 0.97; C 5.27 13.66 1.07; C 4.55 12.34 1.00; C 3.20 12.57 1.59"}}, {"copies": 6, "per_nm²": 3.3, "each_further_copy_eV": {"rev-vdW-DF2": 5.59, "r²SCAN+rVV10": 6.01, "optB88-vdW": 5.79, "RPBE": 8.42, "range": "2.83 eV, 44% of their mean size (0.42 eV without RPBE)", "signs": "agree"}, "mean_of_all_copies_eV": {"rev-vdW-DF2": 4.01, "r²SCAN+rVV10": 4.42, "optB88-vdW": 4.15, "RPBE": 6.11}, "in_rev-vdW-DF2": {"copies_by_their_bonds": {"C to 1 Ir (×5)": 6}, "bonds_to_the_slab_Å": {"C–Ir": "2.06 to 2.41"}, "to_the_nearest_other_copy_Å": "2.75 to 3.40", "mean_bader_charge_e": -0.3, "work_function_eV": 3.64, "largest_move_of_a_slab_atom_Å": 0.24, "structure_Å": "C 1.20 13.50 2.07; C 2.59 13.89 1.94; C 3.36 12.63 1.86; C 2.53 11.52 2.25; C 1.18 12.01 2.11; C 2.54 5.48 2.10; C 3.63 6.41 2.24; C 4.80 5.67 1.86; C 4.52 4.22 1.95; C 3.08 4.09 2.06; C 12.28 1.70 1.57; C 13.46 2.41 1.00; C 14.61 1.45 1.07; C 13.95 0.10 0.96; C 12.57 0.23 1.51; C 7.84 3.73 1.47; C 9.00 4.51 1.93; C 10.06 3.56 2.16; C 9.59 2.20 1.90; C 8.18 2.34 1.47; C -2.28 6.06 1.60; C -2.56 7.52 1.50; C -1.32 8.14 0.92; C -0.20 7.16 1.07; C -0.91 5.83 1.04; C 6.85 8.91 1.38; C 6.08 10.19 1.32; C 6.93 11.29 1.67; C 8.28 10.74 2.01; C 8.21 9.31 1.87"}}, {"copies": 7, "per_nm²": 3.8, "each_further_copy_eV": {"rev-vdW-DF2": 6.45, "r²SCAN+rVV10": 7.12, "optB88-vdW": 6.28, "RPBE": 8.16, "range": "1.88 eV, 27% of their mean size (0.84 eV without RPBE)", "signs": "agree"}, "mean_of_all_copies_eV": {"rev-vdW-DF2": 4.36, "r²SCAN+rVV10": 4.8, "optB88-vdW": 4.45, "RPBE": 6.41}, "in_rev-vdW-DF2": {"copies_by_their_bonds": {"C to 1 Ir (×5)": 5, "C to 1 Ir": 1, "C to 1 Ir (×3)": 1}, "bonds_to_the_slab_Å": {"C–Ir": "2.06 to 2.42"}, "to_the_nearest_other_copy_Å": "2.70 to 3.37", "mean_bader_charge_e": -0.28, "work_function_eV": 3.99, "largest_move_of_a_slab_atom_Å": 0.19, "structure_Å": "C 4.80 3.58 3.12; C 4.74 2.64 4.11; C 3.51 1.88 3.96; C 2.84 2.36 2.87; C 3.60 3.47 2.26; C 4.35 8.33 1.81; C 4.07 6.89 1.91; C 2.64 6.77 2.09; C 2.10 8.15 2.14; C 3.20 9.08 2.21; C 8.74 12.97 2.42; C 9.78 12.25 3.13; C 9.59 10.90 3.01; C 8.43 10.64 2.13; C 7.83 11.98 1.91; C 0.56 11.08 1.71; C -0.42 10.03 1.22; C -1.74 10.70 0.92; C -1.51 12.14 1.19; C -0.19 12.34 1.66; C 5.61 0.62 1.56; C 6.81 1.27 0.98; C 7.94 0.28 1.07; C 7.23 -1.06 1.02; C 5.87 -0.85 1.61; C 7.45 6.59 1.51; C 8.68 7.32 1.90; C 9.70 6.33 2.13; C 9.13 4.99 1.94; C 7.71 5.19 1.54; C 11.74 4.38 1.58; C 12.91 5.10 1.01; C 14.06 4.13 1.07; C 13.39 2.79 0.94; C 12.02 2.91 1.52"}}, {"copies": 8, "per_nm²": 4.4, "each_further_copy_eV": {"rev-vdW-DF2": 6.72, "r²SCAN+rVV10": 7.28, "optB88-vdW": 6.68, "RPBE": 9.46, "range": "2.78 eV, 37% of their mean size (0.60 eV without RPBE)", "signs": "agree"}, "mean_of_all_copies_eV": {"rev-vdW-DF2": 4.65, "r²SCAN+rVV10": 5.11, "optB88-vdW": 4.73, "RPBE": 6.79}, "in_rev-vdW-DF2": {"copies_by_their_bonds": {"C to 1 Ir (×5)": 4, "C to 1 Ir (×3)": 2, "C to 1 Ir (×4)": 1, "C to 1 Ir": 1}, "bonds_to_the_slab_Å": {"C–Ir": "2.08 to 2.42"}, "to_the_nearest_other_copy_Å": "2.83 to 3.12", "mean_bader_charge_e": -0.26, "work_function_eV": 3.94, "largest_move_of_a_slab_atom_Å": 0.21, "structure_Å": "C 0.50 11.26 1.70; C 0.16 9.83 1.61; C -1.14 9.64 1.13; C -1.79 10.92 0.89; C -0.76 11.95 1.21; C 10.65 1.01 3.16; C 11.22 2.13 2.49; C 12.33 1.67 1.71; C 12.38 0.19 1.84; C 11.33 -0.14 2.80; C 2.05 1.73 1.58; C 2.39 3.16 1.81; C 3.77 3.28 2.19; C 4.34 1.95 2.21; C 3.32 0.99 1.93; C 9.26 9.95 2.21; C 9.78 8.60 2.21; C 8.71 7.70 1.91; C 7.47 8.48 1.57; C 7.88 9.90 1.83; C 2.98 6.31 2.28; C 2.08 7.36 2.58; C 2.72 8.61 2.34; C 4.04 8.36 1.80; C 4.22 6.89 1.79; C 4.66 13.65 2.35; C 5.53 13.03 1.33; C 4.77 11.80 0.90; C 3.50 11.73 1.69; C 3.53 12.92 2.54; C 11.16 5.78 3.28; C 11.66 5.62 1.89; C 12.90 4.84 2.08; C 13.10 4.57 3.40; C 12.00 5.16 4.15; C 7.44 5.27 1.21; C 8.71 4.61 1.71; C 8.44 3.18 1.58; C 7.12 2.95 1.10; C 6.43 4.22 0.90"}}, {"copies": 9, "per_nm²": 4.9, "each_further_copy_eV": {"rev-vdW-DF2": 8.2, "r²SCAN+rVV10": 9.03, "optB88-vdW": 8.06, "RPBE": 9.45, "range": "1.39 eV, 16% of their mean size (0.97 eV without RPBE)", "signs": "agree"}, "mean_of_all_copies_eV": {"rev-vdW-DF2": 5.05, "r²SCAN+rVV10": 5.55, "optB88-vdW": 5.1, "RPBE": 7.08}, "in_rev-vdW-DF2": {"copies_by_their_bonds": {"C to 1 Ir (×5)": 5, "C to 1 Ir": 3, "C to 1 Ir (×2)": 1}, "bonds_to_the_slab_Å": {"C–Ir": "2.04 to 2.31"}, "to_the_nearest_other_copy_Å": "2.75 to 3.17", "mean_bader_charge_e": -0.24, "work_function_eV": 4.17, "largest_move_of_a_slab_atom_Å": 0.34, "structure_Å": "C 12.05 8.85 3.73; C 12.05 8.26 2.49; C 10.74 7.66 2.22; C 9.96 7.96 3.45; C 10.75 8.66 4.32; C 9.43 0.03 2.76; C 10.68 0.57 2.20; C 11.54 0.74 3.42; C 10.86 0.29 4.52; C 9.53 -0.14 4.11; C 3.31 6.73 2.26; C 2.23 6.20 3.04; C 1.26 7.17 3.26; C 1.72 8.39 2.73; C 3.02 8.19 2.14; C 4.72 3.60 3.22; C 4.37 3.02 4.42; C 3.03 2.48 4.30; C 2.58 2.73 3.03; C 3.61 3.46 2.27; C 4.13 -1.35 2.20; C 4.13 0.13 2.11; C 5.49 0.53 1.81; C 6.24 -0.73 1.63; C 5.49 -1.82 2.17; C 8.71 5.20 1.92; C 9.21 3.88 2.06; C 8.19 2.94 1.56; C 7.08 3.71 1.11; C 7.37 5.16 1.27; C 7.35 8.48 1.58; C 6.01 8.35 1.14; C 5.42 9.68 0.92; C 6.48 10.65 1.28; C 7.71 9.91 1.71; C -3.72 11.98 1.90; C -2.85 12.99 1.36; C -1.54 12.31 1.00; C -1.89 10.86 0.90; C -3.18 10.65 1.59; C -1.54 3.15 1.50; C -1.83 4.62 1.57; C -0.67 5.30 0.95; C 0.47 4.34 1.02; C -0.19 3.00 0.91"}}], "denser_layers": "The search stopped once further copies bound over 3.5 eV more weakly than a lone one on PET-MAD. Beyond 7 in the cell further copies bind over 3.5 eV more weakly than a lone one in rev-vdW-DF2, so those rows are forced packings. A real layer may saturate well before that.", "whether_the_methods_agree_on_further_copies": {"margin_eV": 0.05, "on_each_member's_sign": {"agree": 9, "disagree": 0}, "on_each_pair's_order": {"agree": 34, "disagree": 1, "too_close_to_tell": 1}}, "run_times": ["a search for a fragment's layers with the learned potential PET-MAD (220 atoms): 7,544 s on 16 vCPUs (AMD EPYC).", "anneals by molecular dynamics, and relaxations with a learned potential, and not DFT, 9 runs (130 to 210 atoms): 92 to 168 s each on one shared H100.", "relaxations with a learned potential, and not DFT, 9 runs (130 to 210 atoms): 1 to 4 s each on one shared H100.", "rev-vdW-DF2 relaxation of a slab in our DFT code, 38 runs (120 to 210 atoms): 111 to 1,765 s each on 16 vCPUs (AMD EPYC, Intel Xeon).", "rev-vdW-DF2 single point on a slab in our DFT code, with a search for lower electronic states, 11 runs (120 to 210 atoms): 104 to 931 s each on 16 vCPUs (AMD EPYC).", "r²SCAN+rVV10 single point on a slab in our DFT code, with a search for lower electronic states, 10 runs (120 to 210 atoms): 259 to 475 s each on 16 vCPUs (AMD EPYC).", "optB88-vdW single point on a slab in our DFT code, with a search for lower electronic states, 10 runs (120 to 210 atoms): 91 to 197 s each on 16 vCPUs (AMD EPYC).", "RPBE single point on a slab in our DFT code, with a search for lower electronic states, 10 runs (120 to 210 atoms): 72 to 159 s each on 16 vCPUs (AMD EPYC)."]}